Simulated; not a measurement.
{"material": "amorphous Al₉₀Sc₁₀ oxynitride with 27% N", "nominal_atomic_percent": {"Al": 38.77, "N": 15.37, "O": 41.56, "Sc": 4.31}, "how_its_cells_were_made": "The learned potential PET-MAD-S 1.6 cooled 6 melts of about 101 atoms (starting temperature 3400 to 4100 K) at 75 to 90 K/ps, with its pressure corrected to DFT's, to 45% of their starting temperature, and then to 300 K in a few ps. VASP, in r²SCAN+rVV10 without spin, then relaxed each glass's atoms and volume at 0 K. Springs kept the hot anions from pairing. So fast a quench leaves more disorder than a real glass has, and the composition may really crystallise or unmix.", "cells": 6, "density": {"method": "The volume that VASP's r²SCAN+rVV10 gave after the learned potential's quench.", "known_error": "It was 4% from the measured density (root mean square) in 45 oxide glasses and dense films.", "g_per_cm3": 3.2}, "thermal_conductivity": {"method": "Calculated by the harmonic theory of Allen and Feldman, in r²SCAN+rVV10 without spin, by our plane-wave PAW DFT code. That relaxed each cell's atoms again at its volume, to 0.003 eV/Å, and found its force constants by perturbation theory, at 500 eV and Γ. They were interpolated to 4×4×4 wavevectors, with the long-ranged forces of the Born charges. A mode's diffusivity sums its couplings to the others by the heat flux, and we gave that sum's delta function a Gaussian's standard deviation of 1.5 to 1.6 meV, which is four spacings of the lower half of the modes. The modes have Bose–Einstein statistics, and the structure is frozen at every temperature. Anharmonicity, the long free paths of sound waves, any electrons' heat and a film's interfaces are left out.", "known_error": "It usually reads low, and it failed its check on films. For about 55 bulk oxide glasses at room temperature, it gave a median 0.8 of the measured value, and 0.65 to 1.1 for eight in ten. About a quarter of those were measured as diffusivities, which we multiplied by our own heat capacities. For 19 oxide and nitride films the median was 0.8 too, but that range was 0.5 to 1.6, and it predicted the changes between one laboratory's films no better than assuming none. In–Zn and In–Ga–Zn oxides read 0.45 to 0.75, and no oxide of Hf or Zr could be checked. Other temperatures are nearly unchecked, and the cold values can be much lower still, as Si₃N₄'s was at 100 K.", "numerical_tests": "In tests on three to fourteen oxide cells each, other k-points, a higher cutoff or HSE06 moved the value at 300 K by under 2%. Twice the atoms moved Al₂O₃'s by 2%, and SiO₂'s by −1 ± 8%. VASP's force constants, with our own sum, agreed within 3% in two cells.", "cautions": ["Some of these results are doubtful; see the notes after them."], "at_300_k_w_per_m_k": 1.49, "its_standard_error_over_the_cells": 0.005, "by_cell_at_300_k_w_per_m_k": {"1": 1.5, "2": 1.5, "3": 1.49, "4": 1.47, "5": 1.48, "6": 1.48}, "thermal_diffusivity_at_300_k_mm2_per_s": 0.609, "by_temperature_w_per_m_k": {"100 K": 0.559, "150 K": 0.897, "200 K": 1.16, "250 K": 1.35, "300 K": 1.49, "400 K": 1.66, "500 K": 1.77, "600 K": 1.83}, "notes_on_the_results": {"cautions": ["In cell 1, the Bragg reflections are near or over our limit for a glass, so there may be some crystalline order.", "In cells 1, 4 and 6, halving or doubling the Gaussian changes the value at 100 K by 10 to 12%."]}}, "minimum_thermal_conductivity": {"method": "Cahill and Pohl's formula, for comparison, with the speeds of sound from Voigt's averages of VASP's r²SCAN+rVV10 elastic constants. For those a learned potential proposed how the ions follow a strain.", "known_error": "For about 75 oxides and nitrides, the value at 300 K was a median 1.0 times the measured one, and 0.7 to 1.6 for eight in ten. Such cells' Young's moduli average about a fifth under the measured ones, so the speeds are probably a tenth low.", "longitudinal_and_transverse_speeds_km_per_s": [8.33, 4.57], "at_300_k_w_per_m_k": 1.4, "at_high_temperature_w_per_m_k": 2.0}, "thermodynamics": {"method": "Our harmonic sums over the same r²SCAN+rVV10 modes of our DFT code, at constant volume.", "known_error": "They weren't checked against measurements. They leave out anharmonicity, expansion, the glass transition and the configurational entropy.", "heat_capacity_j_per_g_k": {"100 K": 0.211, "150 K": 0.381, "200 K": 0.534, "250 K": 0.661, "300 K": 0.761, "400 K": 0.899, "500 K": 0.982, "600 K": 1.03}, "vibrational_entropy_at_300_k_j_per_k_and_mole_of_atoms": 13.0, "zero_point_energy_mev_per_atom": 90.2}, "vibrations": {"method": "Our sums over the same harmonic r²SCAN+rVV10 modes and Allen–Feldman diffusivities of our DFT code, with the cells pooled. A participation ratio is 1 where all atoms share a mode's energy equally.", "known_error": "They weren't checked against measurements. In four cells of various glasses, VASP's wavenumbers agreed within about 5 cm⁻¹ (root mean square). So small a cell describes the lowest band poorly, and overstates a localised mode's participation ratio.", "columns": ["per cent of the modes", "their mean diffusivity in mm²/s", "per cent of the conductivity at 300 K", "their mean participation ratio at Γ", "per cent of the infrared intensity at Γ, by the Born charges of every cell"], "by_wavenumber_per_cm": {"0 to 100": [1.9, 1.568, 7.6, 0.24, 0.4], "100 to 200": [10.2, 0.821, 20.3, 0.43, 2.2], "200 to 300": [14.8, 0.722, 24.1, 0.48, 4.5], "300 to 400": [14.6, 0.67, 19.7, 0.49, 9.0], "400 to 500": [12.3, 0.553, 12.0, 0.46, 11.3], "500 to 600": [12.4, 0.414, 7.6, 0.42, 16.3], "600 to 700": [11.5, 0.29, 4.0, 0.34, 24.5], "700 to 800": [10.7, 0.257, 2.6, 0.28, 19.5], "800 to 900": [8.2, 0.273, 1.7, 0.23, 9.5], "900 to 1000": [3.1, 0.239, 0.4, 0.1, 2.5], "1000 to 1100": [0.3, 0.022, 0.0, 0.02, 0.4]}}, "dielectric_response": {"method": "Perturbation theory in r²SCAN+rVV10 by our DFT code, on a shifted 2×2×2 mesh, with the ions' part from the harmonic modes at Γ. One soft mode can dominate that part in a cell, so these are medians over every cell.", "known_error": "These weren't themselves checked against measurements. In 356 oxide cells both constants were a median 2% above those of a method in VASP, whose static constant erred by about 25% against measured oxides. That one was 1.6 to 1.8 times too high for five of nine films with much La or Zr, and only 0.4 to 0.6 of the four highest measured constants, those of Nb₂O₅, SrTa₂O₆, LaLuO₃ and a bismuth borate.", "electronic_dielectric_constant": 3.42, "static_dielectric_constant": 10.4, "mean_born_charges_e": {"Al": 2.7, "N": -2.31, "O": -2.03, "Sc": 3.44}}, "run_times": ["r²SCAN+rVV10 relaxation, perturbation theory with a field and Allen–Feldman sums in our DFT code, 6 runs (100 to 102 atoms): 243 to 605 s each on 16 vCPUs (AMD EPYC)."]}